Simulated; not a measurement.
{"formula": "ScHf5Zr6", "space_group": "Cmmm", "property": "relaxed structure and formation energy", "method": {"name": "r²SCAN", "program": "dft", "known_error": "On alloys and other crystals with few anions or none in our tests, it missed measured formation enthalpies by 0.05 eV per atom and volumes by 1.5% on average. Its competing phases and elements may have used any of our builds. Put on one zero, their energies agreed within 0.13 meV per atom in nine of ten, but about one magnetic run in fifty ended in another state."}, "notes": ["A learned potential took the relaxation's first steps, and DFT finished it. No distortion of lower symmetry was looked for, except any that an order of spins or orbitals brings, so the crystal may be unstable against one.", "The values with spin–orbit coupling rest on a further run, with no atom moved. All the others leave it out.", "The hull is built from a list of measured and predicted phases of these elements, in the same method. Most of those were relaxed by a learned potential and then loosely by DFT, which in a few left the potential's cell as it was.", "In our tests the cohesive energies of 22 transition metals missed by 0.4 eV per atom on average, and a compound carries its elements' errors in proportion.", "The states at the Fermi level are averaged over about 0.1 eV.", "A label such as Hf1 counts that element's sites, in the structure's order.", "The formation energy is relative to hcp Sc (ferromagnetic in r²SCAN, unlike the real metal; the moments lower that metal by about 40 meV per Sc atom), hcp Hf and ω-Zr (lower in r²SCAN than its usual form).", "Our list of phases has no other structure of this formula, so none was compared."], "values": {"formation_energy_eV_per_atom": 0.077, "energy_above_hull_meV_per_atom": 101, "cohesive_energy_eV_per_atom": 5.75, "band_gap_eV": 0.0, "states_at_fermi_level_per_eV_per_atom": 1.43, "unenhanced_sommerfeld_coefficient_mJ_per_K2_per_mol_of_atoms": 3.37, "density_g_per_cm3": 8.93, "volume_Å3_per_atom": 23.01, "magnetic_order": "none", "formation_energy_with_spin_orbit_eV_per_atom": 0.074, "band_gap_with_spin_orbit_eV": 0.0, "states_at_fermi_level_with_spin_orbit_per_eV_per_atom": 1.42, "dimensions_of_bonding": 3, "is_polar": false, "nearest_neighbours_Å": {"Hf–Hf": 3.13, "Hf–Zr": 3.17, "Sc–Zr": 3.21}, "neighbours": {"Sc": "8 Zr at 3.21 Å and 4 Hf at 3.23 Å [cuboctahedron]", "Hf1": "8 Zr (4 at 3.17 and 4 at 3.19 Å) and 4 Hf at 3.20 Å [cuboctahedron]", "Hf2": "2 Hf at 3.13 Å, 8 Zr (2 at 3.17, 4 at 3.20 and 2 at 3.25 Å) and 2 Sc at 3.23 Å [cuboctahedron]", "Hf3": "8 Zr at 3.18 Å and 4 Hf (2 at 3.18 and 2 at 3.20 Å) [cuboctahedron]", "Zr1": "6 Hf (2 at 3.17, 2 at 3.18 and 2 at 3.25 Å), 4 Zr at 3.20 Å and 2 Sc at 3.21 Å [cuboctahedron]", "Zr2": "7 Hf at 3.17 to 3.20 Å, 4 Zr (2 at 3.18 and 2 at 3.20 Å) and 1 Sc at 3.21 Å [cuboctahedron]"}, "lowest_mixture_of_other_formulas": [{"formula": "HfZr2", "space_group": "P6/mmm", "share_of_atoms": 0.75, "formation_energy_eV_per_atom": -0.03, "structure_is_from": "OQMD"}, {"formula": "ScHf5", "space_group": "P-62m", "share_of_atoms": 0.2, "formation_energy_eV_per_atom": -0.006, "structure_is_from": "the Materials Project"}, {"formula": "Sc", "share_of_atoms": 0.05}], "energy_above_that_mixture_meV_per_atom": 101}, "structure": {"cell": {"a": 4.506, "b": 13.579, "c": 9.026}, "sites": [["Sc", "2a", 0, 0, 0], ["Hf", "2d", 0, 0, 0.5], ["Hf", "4i", 0, 0.33, 0], ["Hf", "4j", 0, 0.3328, 0.5], ["Zr", "4l", 0, 0.5, 0.2535], ["Zr", "8n", 0, 0.1672, 0.2516]], "relaxed_in": "r²SCAN", "before_relaxation": {"source": "a calculated one from the Alexandria database", "space_group": "Cmmm", "cell": {"a": 4.522, "b": 13.577, "c": 8.955}, "sites": [["Sc", "2a", 0, 0, 0], ["Hf", "2d", 0, 0, 0.5], ["Hf", "4i", 0, 0.3305, 0], ["Hf", "4j", 0, 0.3331, 0.5], ["Zr", "4l", 0, 0.5, 0.2522], ["Zr", "8n", 0, 0.167, 0.2518]]}}, "notes_on_the_results": {"notes": ["No lower state came from starting with parallel or opposed spins."]}, "run_times": {"relaxation_and_ground_state": ["The learned potential PET-MAD, first guess at the structure, which DFT may not use (12 atoms): 11 s on 4 vCPUs (AMD EPYC).", "r²SCAN single point, 13 runs (12 atoms): from 26 s (45 k-points, spin-polarised) to 78 s (120 k-points, spin-polarised, light settings) on 4 vCPUs (Intel Xeon), summing to 11 min.", "r²SCAN single point (12 atoms, 324 k-points): 7 s on 16 vCPUs (AMD EPYC).", "r²SCAN relaxation (12 atoms, 144 k-points, 5 steps): 26 s on 16 vCPUs (Intel Xeon).", "r²SCAN single point with band energies (12 atoms, 144 k-points, bands at 166 k-points): 38 s on 16 vCPUs (Intel Xeon).", "r²SCAN single point with density of states (12 atoms, 96 k-points, 768-point k-mesh for the density of states): 32 s on 16 vCPUs (Intel Xeon).", "r²SCAN+SOC single point with density of states (12 atoms, 96 k-points, 768-point k-mesh for the density of states): 66 s on 16 vCPUs (Intel Xeon).", "Together these used 91 vCPU-minutes."]}}